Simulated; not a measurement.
{"title": "Selective deposition: binding and first reactions of Et₂S₂ [diethyl disulfide] on amorphous HfO₂ with 6.7 OH per nm²", "series": [{"series": "Selective deposition: Et₂S₂ [diethyl disulfide] on each surface", "what_changes": "the surface"}, {"series": "Selective deposition: each inhibitor on amorphous HfO₂ with 6.7 OH per nm²", "what_changes": "the inhibitor"}], "method": {"slab": "The slab was cut from a glass that the learned potential PET-MAD-S 1.6 quenched from the melt, and that r²SCAN+rVV10 relaxed to zero stress. Its lower part is held, and carries three split water molecules. That potential placed the water, and annealed the slab, and r²SCAN+rVV10 then chose among several forms. For this record DFT relaxed all but the 49 held atoms of the slab's 105 (Hf₂₈H₁₄O₆₃), in a periodic cell of 11.05 by 10.82 Å at 92° (1.19 nm²) that is 35 Å high.", "dft": "Plane-wave PAW DFT, with a cutoff of 540 eV (around which the plane waves fade out), the Γ point alone, Gaussian smearing of 0.01 eV and a dipole correction. Each gas is one molecule in a box, at the same cutoff. Structures were converged on r²SCAN+rVV10's own forces, to 0.03 eV/Å unless a doubt says otherwise, by our optimiser, in which a learned potential only chooses the next point. Each energy is then a single point with a search for lower electronic states, magnetic ones included. The values in HSE06-D3(BJ), optB88-vdW, rev-vdW-DF2 and ωB97M-V are such single points on r²SCAN+rVV10's structures, and not those methods' own minima or saddles.", "search_for_poses": "Poses of the whole molecule were proposed by the learned potential PET-MAD-S 1.6.0 and another learned potential, from 240 starts and by brief heating. DFT relaxed 6 of the lowest. The bound state is the lowest that stayed whole, of those and of the reactions' own starts, and a lower one may exist.", "search_for_reactions": "None of the sorts of reaction that we search suits this molecule and face, so only its binding was calculated. That doesn't show that it can't react.", "states": "All of these are r²SCAN+rVV10's, unless a key names another method. An atom's number is its place in the cell, and a bonded neighbour is any atom within about 1.3 times the sum of the covalent radii, which at a saddle can be a mere contact. An imaginary wavenumber is from DFT's curvature along a direction that the optimiser's model gave, so its size is a lower limit. A slab's gap and edges are those of the whole thin slab at its k-points, surface states and underside included, so they aren't the material's own. Where a molecule has no bound empty level, its LUMO is a state of its box. The dipole is the whole cell's, and is positive where its positive end is on top. Positions are those of the molecule and the atoms that hold it, with the vacuum along +z."}, "known_errors": ["This method's transition states missed our check against measurements: r²SCAN+rVV10 put 18 of 19, mostly of small molecules on silicon and metals, lower against the gas than experiments do, and was off by 0.38 eV on average (76% of their mean size, or 3.7 decades in a rate at 250 °C), and rev-vdW-DF2 by 0.30 eV (59%). A second check judged r²SCAN+rVV10's mean errors by pass marks that we fixed beforehand. Its measurements are mostly of small molecules, and its desorptions mostly of weakly bound ones, near 200 K. The 55 free-energy barriers to desorption from metals were 22% off, mostly too high, which passes, but is no better than guessing one value for all (rev-vdW-DF2 was 30% off, mostly too low, and misses). Without Au and Ag r²SCAN+rVV10's error is 32%, which would miss. The 31 on bare oxides and graphite were 18% off, which passes (rev-vdW-DF2 was 29% off, and misses). The 20 prefactors of desorption were 1.5 decades off, mostly too high, which only just passes, but is no better than guessing one value for all. The 16 free-energy barriers to a first reaction on metals were 26% off, mostly too low, which misses (rev-vdW-DF2 was 26% off, mostly too low, and misses). The 14 free-energy barriers to a layer's decomposition on metals were 51% off, mostly too high, which misses, and is no better than guessing one value for all (rev-vdW-DF2 was 50% off, and misses). The worst was four times too high, in a perfect layer that left its fragments no free site, and 3 more layers gave no value. The 10 chances that a precursor reacts at a collision were 4.2 decades off, too high in 8, which misses, and is no better than guessing one value for all (rev-vdW-DF2 was 4.0 decades off, too high in 8, and misses). About half of those references are our estimates from the dose that saturates a face, whereas the calculation is for its best site. The 12 chances that H₂ or CH₄ reacts at a collision with a metal were 1.6 decades off, too high in 12, which passes (rev-vdW-DF2 was 1.0 decades off, too high in 10, and passes). The 43 full layers' densities were 27% off, which misses. On metals the outcome was right for 42 of 43 molecules that react on heating, and 18 of 27 that leave whole, which misses. Another 5 of its slowest cases hadn't ended. No rate was checked for a precursor of Mo, Ru or Hf, on a native oxide, or for any precursor on a layer.", "In r²SCAN+rVV10, 39 bound states moved by 0.02 eV on average (1% of the binding), and by 0.2 eV at most. The tops of 34 fastest reactions moved by 0.11 eV (11% of the barrier): four were lower by 0.1 to 0.5 eV, and three were higher, the worst by 0.8 and 1.2 eV. Once a slower reaction's top fell by 0.5 eV, which made it the fastest. Both searches share their potentials and their rules for sites, so they can miss the same path.", "Outside the rates, energies are electronic ones, extrapolated to no smearing, with no zero-point, thermal or entropy terms and no spin–orbit coupling. They hold for this slab and coverage, and the slab's size wasn't varied for this case.", "The face is one ideal slab, without steps, defects or impurities other than any that its description names, and it carries one such molecule in each cell.", "These are calculated steps on ideal slabs, and no forecast of whether or where a film grows, even where the methods agree. A rule that we built on such steps called 22 of 50 published cases of selective deposition rightly (44%), where always saying “no selectivity” gets 25."], "doubts": ["This is one patch of 1.2 nm² of one glass, whose sites differ from each other and from other patches'."], "binding": {"value": {"quantity": "adsorption energy, which is negative where it binds. With its sign turned it's the barrier to desorption, if none lies in the way of adsorption", "eV": {"r²SCAN+rVV10": -1.25, "HSE06-D3(BJ)": -1.46, "optB88-vdW": -1.35, "rev-vdW-DF2": -1.08, "ωB97M-V": -1.33}, "agreement": "The slab's 5 methods with dispersion agree on the sign, and span 0.38 eV, or 30% of r²SCAN+rVV10's value."}, "relaxed_poses_above_the_lowest_in_r²SCAN+rVV10_eV": "0.00, 0.00, 0.13, 0.16, 0.17, 0.18. These are the relaxations' own energies, before any search for a lower magnetic state.", "held_by": "1 bond between its S and the face's Hf and 1 hydrogen bond between its S and the face's H", "shortest_distances_Å": {"its S to the face's Hf": 2.99, "its S to the face's H": 2.37}, "states": {"the surface alone": {"bonded_neighbours_Å": {"Hf73": "O59 1.95, O63 2.05, O76 2.08, O77 2.09, O66 2.20, O67 2.23", "H99": "O72 0.96"}, "bader_charges_e": {"Hf73": 2.67, "H99": 0.59}, "gap_eV": {"r²SCAN+rVV10": 4.29, "HSE06-D3(BJ)": 5.31}, "band_edges_from_the_vacuum_eV": {"r²SCAN+rVV10": {"highest_filled": -5.69, "lowest_empty": -1.4}, "HSE06-D3(BJ)": {"highest_filled": -6.39, "lowest_empty": -1.07}}, "dipole_e_Å": 0.45}, "the free molecule": {"bonded_neighbours_Å": {"S108": "C107 1.83, S109 2.03", "S109": "C110 1.83, S108 2.03"}, "bader_charges_e": {"S108": -0.04, "S109": -0.04}, "homo_lumo_gap_eV": {"r²SCAN+rVV10": 4.8, "HSE06-D3(BJ)": 5.65}}, "the bound molecule": {"bonded_neighbours_Å": {"Hf73": "O59 1.98, O63 2.06, O76 2.08, O77 2.11, O66 2.19, O67 2.26, S109 2.99", "H99": "O72 0.97", "S108": "C107 1.83, S109 2.05", "S109": "C110 1.83, S108 2.05, Hf73 2.99"}, "bader_charges_e": {"Hf73": 2.67, "H99": 0.59, "S108": -0.06, "S109": -0.08, "sum over the atoms from the gas": 0.05}, "gap_eV": {"r²SCAN+rVV10": 3.86, "HSE06-D3(BJ)": 4.94}, "dipole_e_Å": 0.7}}, "vibrations": {"method": "r²SCAN+rVV10, harmonic, with imaginary wavenumbers written as negative", "moving_atoms": "C4H10S2", "zero_point_energy_less_the_reactants_eV": 0.03, "wavenumbers_per_cm": [3108, 3106, 3094, 3091, 3083, 3072, 3032, 3021, 3018, 3017, 1482, 1480, 1479, 1468, 1448, 1436, 1395, 1395, 1283, 1272, 1264, 1262, 1072, 1068, 1048, 1043, 976, 968, 770, 754, 634, 627, 499, 378, 351, 303, 262, 206, 183, 149, 109, 104, 84, 82, 65, 56, 43, 32]}, "positions_Å": "O59 6.98 -0.36 13.53; O63 8.85 1.71 14.21; O66 6.58 1.88 15.12; O67 8.25 -2.06 14.86; O72 5.08 2.83 17.59; Hf73 7.92 0.15 15.19; O76 9.95 -0.31 15.36; O77 6.46 -0.16 16.67; H99 5.93 2.87 18.06; C106 8.79 4.92 18.42; C107 8.83 3.84 19.47; S108 8.05 2.27 18.95; S109 9.26 1.64 17.42; C110 10.36 0.43 18.23; C111 9.65 -0.84 18.67; H112 7.76 5.14 18.12; H113 9.35 4.62 17.53; H114 9.24 5.84 18.79; H115 9.85 3.61 19.79; H116 8.26 4.11 20.36; H117 11.11 0.23 17.46; H118 10.84 0.94 19.07; H119 9.19 -1.36 17.82; H120 8.87 -0.63 19.40; H121 10.37 -1.52 19.12"}, "rates": {"about": "Rates are by transition-state theory, from each named method's energies on r²SCAN+rVV10's structures, with a value for each temperature. The spread is the range of the methods' logarithms. rev-vdW-DF2 and optB88-vdW are close kin, so their agreement shows little. Gases are ideal, with their translation, rigid rotation, symmetry number and spin. Calculated vibrations are r²SCAN+rVV10's harmonic ones, of the whole molecule and of the surface's light atoms that it engages. A small imaginary one counts as real, and any under 50 cm⁻¹ is raised to that. Every site is taken to cover 0.2 nm², to match the calculated one, to ignore its neighbours and to trap each molecule that strikes it while it's empty. Desorption follows from that by detailed balance. “At once” marks a constant over kT/h, about 10¹³ s⁻¹, where this theory fails and no spread is given. Tunnelling, other conformers and a weakly bound molecule's free gliding are left out, so the spread isn't the whole error. These are single steps on an ideal face, and not rates of growth.", "celsius": [150, 250, 350, 450], "gas_pressure_Pa": 10, "log10_collisions_with_a_site_per_second": [4.4, 4.3, 4.3, 4.2], "the_whole_molecule": {"vibrations": "calculated", "entropy_of_adsorption_J_per_mol_K_at_250_C_and_1_bar": -176, "desorption": {"log10_prefactor_per_second_at_250_C": 17.3, "arrhenius_activation_energy_eV_at_250_C": {"r²SCAN+rVV10": 1.14, "rev-vdW-DF2": 0.97, "optB88-vdW": 1.24, "HSE06-D3(BJ)": 1.35, "ωB97M-V": 1.22}, "log10_rate_constant_per_second": {"r²SCAN+rVV10": [3.6, 6.3, 8.0, 9.3], "rev-vdW-DF2": [5.7, 7.9, 9.4, 10.5], "optB88-vdW": [2.5, 5.3, 7.2, 8.6], "HSE06-D3(BJ)": [1.1, 4.2, 6.3, 7.8], "ωB97M-V": [2.7, 5.5, 7.4, 8.7], "spread": [4.6, 3.7, 3.1, 2.7]}}, "log10_share_of_sites_taken_if_it_did_not_react": {"r²SCAN+rVV10": [-0.1, -2.0, -3.7, -5.0], "rev-vdW-DF2": [-1.3, -3.6, -5.1, -6.2], "optB88-vdW": [0.0, -1.0, -2.9, -4.3], "HSE06-D3(BJ)": [0.0, -0.3, -2.0, -3.5], "ωB97M-V": [0.0, -1.2, -3.1, -4.5], "spread": [1.3, 3.3, 3.1, 2.7]}}}, "run_times": ["placing of the adsorbate's starts, by geometry alone: 5 s on 4 vCPUs (AMD EPYC).", "relaxations with a learned potential, and not DFT, 2 runs (121 atoms): 2 to 80 s each on one shared H100.", "anneals by molecular dynamics, and relaxations with a learned potential, and not DFT (121 atoms): 74 s on one shared H100.", "search for poses with the learned potential PET-MAD-S 1.6.0 and D3 (121 atoms): 1,772 s on 16 vCPUs (AMD EPYC).", "r²SCAN+rVV10 relaxation, with the learned potential PET-MAD choosing the steps, 8 runs (105 to 121 atoms): 51 to 134 s each on 16 vCPUs (AMD EPYC, Intel Xeon).", "r²SCAN+rVV10 single point, with a search for lower electronic states, 3 runs (105 to 121 atoms): 91 to 402 s each on 16 vCPUs (AMD EPYC, Intel Xeon).", "r²SCAN+rVV10 relaxation of a molecule in the DFT code, with the learned potential PET-MAD choosing the steps (16 atoms): 34 s on 8 vCPUs (Intel Xeon).", "r²SCAN+rVV10 single point of a molecule in the DFT code, with a search for lower electronic states (16 atoms): 41 s on 8 vCPUs (Intel Xeon).", "r²SCAN+rVV10 force constants by finite differences in the DFT code, 2 runs (121 atoms): 646 to 1,735 s each on 16 vCPUs (AMD EPYC, Intel Xeon).", "r²SCAN+rVV10 force constants by finite differences in the DFT code (16 atoms): 1,580 s on 8 vCPUs (Intel Xeon).", "rev-vdW-DF2 single point, with a search for lower electronic states, 2 runs (105 to 121 atoms): 53 to 82 s each on 16 vCPUs (AMD EPYC).", "optB88-vdW single point, with a search for lower electronic states, 2 runs (105 to 121 atoms): 46 to 316 s each on 16 vCPUs (AMD EPYC, Intel Xeon).", "HSE06-D3(BJ) single point, with a search for lower electronic states (105 atoms): 24 s on one H200.", "ωB97M-V single point, with a search for lower electronic states (105 atoms): 50 s on one H200.", "rev-vdW-DF2 single point of a molecule in the DFT code, with a search for lower electronic states (16 atoms): 38 s on 8 vCPUs (Intel Xeon).", "optB88-vdW single point of a molecule in the DFT code, with a search for lower electronic states (16 atoms): 37 s on 8 vCPUs (Intel Xeon).", "HSE06-D3(BJ) single point of a molecule in the DFT code, with a search for lower electronic states (16 atoms): 57 s on 8 vCPUs (Intel Xeon).", "ωB97M-V single point of a molecule in the DFT code, with a search for lower electronic states (16 atoms): 150 s on 8 vCPUs (Intel Xeon).", "HSE06-D3(BJ) single point, with a search for lower electronic states (121 atoms): 598 s on 16 vCPUs (AMD EPYC).", "ωB97M-V single point, with a search for lower electronic states (121 atoms): 5,864 s on 16 vCPUs (Intel Xeon)."]}